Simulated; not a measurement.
{"formula": "SrMg2N2", "space_group": "P-3m1", "property": "point defect", "of": {"defect": "Sr on Mg's site"}, "method": {"name": "HSE06 supercell at one k-point, with the atoms held where r²SCAN left them after a search in PBEsol, and corrected for its size", "program": "VASP 6.6.1, with our DFT code for the band gap and the permittivities, and pydefect 0.10.1 for the correction", "known_error": "This sort of defect wasn't checked systematically, but donors' levels deeper than 0.1 eV were 0.3 eV from measured ones on average, and anion vacancies' 0.5 eV; it binds localised holes less deeply than our study in r²SCAN, by up to 2 eV in the widest gaps."}, "notes": ["Charges from +2 to −2 were calculated, in a supercell of 60 atoms whose images lie 9.6 Å apart. There, at one mean-value k-point, away from Γ, VASP relaxed 15 defect structures with PBEsol, and then, with r²SCAN, the best at each charge that the defect held. A relaxation stops, often at its first step in the second functional, once it is predicted to gain under 4 meV more in the first or 8 meV in the second, and that gain is counted. One that runs out of steps may have up to 50 meV left. The size correction (after Kumagai and Oba) uses a static permittivity of 14.4 to 19.1 by axis.", "An electron that might trap itself beside it wasn't sought.", "The remaining notes are on the crystal's structure and ground state.", "The gap in r²SCAN is typically 20 to 30% too narrow, by our tests."], "caution": "Some of these results are doubtful; see the notes after them.", "structure": {"cell": {"a": 3.612, "c": 6.346}, "sites": [["Sr", "1a", 0, 0, 0], ["Mg", "2d", "1/3", "2/3", 0.3694], ["N", "2d", "1/3", "2/3", 0.7195]], "relaxed_in": "r²SCAN", "starting_structure": "a calculated one from the Materials Project"}, "values": {"stable_charges": null, "transition_levels": null}, "ground_state": {"method": "r²SCAN", "program": "our DFT code", "energy_above_hull_meV_per_atom": 0, "magnetic_order": "none"}, "notes_on_the_results": {"notes": ["VASP then ran HSE06 on three of the defect's structures and on the perfect cell, with the atoms held. Those are the states that were stable in r²SCAN or might become so, and the hybrid hasn't tested any other charge. The valence-band top is the perfect cell's highest level, moved by r²SCAN's step from its k-point to the true top, and the gap of 2.9 eV is HSE06's by our DFT code.", "Its levels in HSE06 aren't settled, since the study in r²SCAN, with self-interaction taken out, traps a hole on it, and the hybrid binds it less than that study does, and by under 0.6 eV if at all, on a structure from that study.", "Counting from the valence-band top, the study from r²SCAN's energies, in the same gap, has (+1/0) at 0.43 eV. That study's energy at a charge of +1 isn't plain r²SCAN's, whose self-interaction tends to spread a carrier. The trapped hole's energy is taken from its orbital, as calculated in the same structure without that carrier.", "These further numbers aren't settled. By HSE06's own states, at +1 and 0, (+1/0) lies 0.25 eV above the valence-band top."]}, "run_times": {"this_property": ["Our DFT code, r²SCAN single point (5 atoms, 196 k-points): 7 s on 4 vCPUs (Intel Xeon).", "Our DFT code, HSE06 single point with band energies (5 atoms, 196 k-points, bands at 3 k-points): 18 s on 16 vCPUs (AMD EPYC).", "Our DFT code, r²SCAN single point with band energies (5 atoms, 288 k-points, bands at 4 k-points): 7 s on 4 vCPUs (Intel Xeon).", "Our DFT code, r²SCAN DFPT Γ-point phonons, permittivity and Born charges with their ground state (5 atoms, 243 k-points, further k-points of its own for the field's response): 26 s on 4 vCPUs (AMD EPYC).", "pydefect, finite-size charge corrections, 20 runs: 2 to 6 s each on 4 vCPUs (AMD EPYC), summing to 55 s.", "Its runs, timed or not, include those on the perfect crystal, and the semilocal search for the defect's structures."]}}